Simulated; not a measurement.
{"material": "amorphous Ta₀.₆Ti₀.₄O₁.₆₇N₀.₄₂ on GaN", "family": "amorphous insulators on GaN and silicon carbide", "design": {"channel": "GaN", "host": "Ta", "guest": "Ti", "share": 0.4, "nitrogen": 0.2}, "what": "one cell of amorphous Ta₀.₆Ti₀.₄O₁.₆₇N₀.₄₂", "formula": "Ta20Ti13N14O55", "method": "Quenched from the melt with the learned potential PET-MAD, which also gave the vibrations, and relaxed with its cell in r²SCAN (our DFT code). The gap with vibrations is from one snapshot, so its difference from the gap at rest is noisy. A gap is at Γ. It passes over one filled level for every 20 anions, and up to as many empty ones that are spread over fewer than ten atoms. The optical permittivity is from r²SCAN in VASP.", "check_against_measurements": {"summary": "Barriers for holes were compared with 18 photoemission values from three groups, mostly of simple oxides on GaN. A change of insulator within one group's values was 0.63 eV off, against 1.03 eV for predicting no change, but among the metal oxides alone it was hardly better than predicting no change. Barriers for electrons failed the same check (1.6 eV off, no better than no change), and oxynitrides, the interface's own dipole and the other properties are unchecked.", "properties": {"barrier for holes": {"bar": "missed, with an error in a change of 0.63 eV, where 0.5 was allowed and predicting no change gives 1.03", "least_change_taken_as_resolved": "0.65 eV"}}, "failed": {"barrier for electrons": "an error in a change of 1.63 eV, against a bar of 0.50 and 1.60 for predicting no change"}}, "known_limit": "Against 12 measured cases on GaN and SiC, ten of this method's conduction edges were within about 0.8 eV, as often high as low. MgO's was about 3 eV too low, and that of an oxide of Al and Ti 1.5 eV too high. So a change in the barrier for electrons between insulators was no better than predicting none.", "caveats": ["By our own rule, a cell is partly crystallised if its cations' strongest Bragg peak is over half a perfect crystal's. Glassy ones have 0.15 to 0.4 of it, and some lie between.", "The hybrid's gaps of these glasses can miss those of real films by about 2 eV either way. Silica's is 9.9 eV against a measured 8.9 (Afanas'ev and Stesmans, 2000), and MgO's barriers on GaN are 2.3 eV for holes and 0.1 for electrons, against a measured 1.2 and 2.8 (Supardan and colleagues, 2019)."], "quench_ps": 13.8, "partly_crystallised": false, "density_g_cm3": 6.046, "optical_permittivity_zz": 4.899, "gap_ev": {"r2scan": 3.003, "hse06": 3.903, "dielectric_dependent_pbe0": 4.275, "dielectric_dependent_pbe0_with_vibrations": 4.221}, "cations": {"Ta": {"anions_around": 5.35, "median_bond_angstrom": 1.973}, "Ti": {"anions_around": 5.0, "median_bond_angstrom": 1.906}}, "largest_force_left_ev_angstrom": 0.033, "structure_from_learned_potential": {"lattice_angstrom": [[11.325, 0.0, 0.0], [0.0, 11.325, 0.0], [0.0, 0.0, 11.325]], "sites_fractional": [["O", 0.6886, 0.94, 0.4362], ["O", 0.9763, 0.4467, 0.8049], ["O", 0.8882, 0.1261, 0.4217], ["N", 0.7741, 0.6539, 0.4171], ["Ti", 0.2481, 0.059, 0.3759], ["O", 0.1682, 0.8479, 0.9086], ["N", 0.3635, 0.5869, 0.5391], ["O", 0.4612, 0.3881, 0.5661], ["O", 0.1809, 0.445, 0.375], ["Ti", 0.4289, 0.0424, 0.1629], ["Ta", 0.541, 0.568, 0.5243], ["Ta", 0.8459, 0.5226, 0.4996], ["O", 0.7061, 0.0173, 0.776], ["O", 0.5617, 0.1957, 0.6781], ["Ta", 0.7178, 0.1745, 0.7268], ["O", 0.8838, 0.4417, 0.0539], ["O", 0.9542, 0.2317, 0.9542], ["Ta", 0.3932, 0.7512, 0.1532], ["Ti", 0.6412, 0.4607, 0.8161], ["O", 0.9373, 0.3696, 0.5317], ["O", 0.5945, 0.462, 0.9673], ["O", 0.1986, 0.0512, 0.76], ["O", 0.7759, 0.5357, 0.8384], ["O", 0.9084, 0.4818, 0.3375], ["Ta", 0.1809, 0.2959, 0.299], ["O", 0.0078, 0.8267, 0.1002], ["Ta", 0.3354, 0.2985, 0.9889], ["Ta", 0.3552, 0.4768, 0.7032], ["O", 0.4218, 0.0144, 0.3516], ["N", 0.3679, 0.3424, 0.8205], ["O", 0.1905, 0.2316, 0.9117], ["O", 0.8776, 0.025, 0.2056], ["N", 0.0543, 0.6658, 0.8574], ["N", 0.7242, 0.8, 0.2174], ["Ti", 0.9879, 0.1032, 0.3045], ["Ta", 0.6338, 0.6789, 0.2903], ["O", 0.3827, 0.7132, 0.9817], ["Ta", 0.7691, 0.8048, 0.5056], ["Ta", 0.742, 0.9506, 0.1502], ["Ti", 0.0837, 0.1992, 0.0466], ["O", 0.2705, 0.5899, 0.7814], ["O", 0.9596, 0.9473, 0.8376], ["Ta", 0.2392, 0.2398, 0.7262], ["N", 0.7266, 0.3095, 0.834], ["O", 0.2638, 0.038, 0.205], ["Ti", 0.8324, 0.4327, 0.2106], ["Ti", 0.54, 0.473, 0.1133], ["Ta", 0.0924, 0.8646, 0.5008], ["Ti", 0.9221, 0.6111, 0.7843], ["O", 0.018, 0.0068, 0.5893], ["N", 0.094, 0.9614, 0.3317], ["O", 0.4355, 0.0159, 0.8289], ["O", 0.1496, 0.7175, 0.4288], ["O", 0.7681, 0.2214, 0.5754], ["N", 0.4912, 0.7968, 0.2912], ["O", 0.7596, 0.9292, 0.989], ["O", 0.5933, 0.8078, 0.8599], ["O", 0.6989, 0.4845, 0.5698], ["N", 0.6114, 0.064, 0.1927], ["N", 0.1163, 0.18, 0.4052], ["O", 0.5463, 0.5275, 0.369], ["O", 0.4749, 0.9516, 0.5798], ["Ti", 0.4745, 0.2343, 0.55], ["Ta", 0.0051, 0.8148, 0.9357], ["O", 0.928, 0.8372, 0.4677], ["Ti", 0.1295, 0.9197, 0.1724], ["N", 0.5827, 0.7345, 0.49], ["O", 0.2363, 0.8035, 0.1773], ["O", 0.3884, 0.4366, 0.066], ["O", 0.4142, 0.1686, 0.0488], ["O", 0.1199, 0.7953, 0.6515], ["O", 0.7029, 0.5235, 0.2031], ["O", 0.7632, 0.811, 0.6678], ["O", 0.2433, 0.954, 0.5117], ["O", 0.5743, 0.204, 0.4218], ["O", 0.923, 0.6099, 0.6184], ["O", 0.3283, 0.6201, 0.2689], ["O", 0.0811, 0.2179, 0.6678], ["O", 0.8512, 0.7461, 0.873], ["O", 0.2274, 0.3855, 0.6398], ["Ta", 0.2569, 0.5926, 0.4091], ["Ta", 0.9399, 0.2107, 0.5596], ["O", 0.8965, 0.1521, 0.7265], ["N", 0.3372, 0.1603, 0.6135], ["O", 0.0264, 0.2401, 0.2057], ["N", 0.438, 0.911, 0.0722], ["Ta", 0.5261, 0.899, 0.4287], ["O", 0.0869, 0.0475, 0.0659], ["Ta", 0.4394, 0.8497, 0.8993], ["Ta", 0.6354, 0.2131, 0.271], ["Ti", 0.74, 0.8686, 0.8311], ["Ta", 0.8763, 0.369, 0.9053], ["N", 0.3443, 0.824, 0.7538], ["O", 0.5277, 0.6326, 0.1449], ["O", 0.7844, 0.2814, 0.2505], ["O", 0.5257, 0.5363, 0.7204], ["Ta", 0.3511, 0.9856, 0.6903], ["O", 0.3233, 0.2263, 0.3329], ["O", 0.5516, 0.3253, 0.1914], ["Ti", 0.1984, 0.7393, 0.7848], ["Ti", 0.034, 0.0513, 0.7377], ["O", 0.2112, 0.2978, 0.1198]]}, "structure_after_r2scan": {"lattice_angstrom": [[11.769, 0.053, -0.178], [0.053, 11.541, 0.08], [-0.178, 0.08, 10.754]], "sites_fractional": [["O", 0.6803, 0.9529, 0.4447], ["O", 0.9879, 0.4518, 0.8288], ["O", 0.889, 0.0867, 0.4447], ["N", 0.7642, 0.6539, 0.4295], ["Ti", 0.2703, 0.0458, 0.3597], ["O", 0.1652, 0.8541, 0.9032], ["N", 0.362, 0.5871, 0.5303], ["O", 0.4586, 0.3881, 0.5728], ["O", 0.173, 0.4534, 0.3574], ["Ti", 0.4405, 0.035, 0.1517], ["Ta", 0.5307, 0.5807, 0.5416], ["Ta", 0.8374, 0.5286, 0.523], ["O", 0.7122, 0.0174, 0.7803], ["O", 0.5649, 0.1925, 0.6887], ["Ta", 0.7221, 0.172, 0.7169], ["O", 0.8788, 0.4167, 0.0765], ["O", 0.9599, 0.2293, 0.9397], ["Ta", 0.3952, 0.7492, 0.1469], ["Ti", 0.6626, 0.4641, 0.7933], ["O", 0.8994, 0.3771, 0.5728], ["O", 0.5971, 0.4642, 0.9507], ["O", 0.2005, 0.0562, 0.7587], ["O", 0.7893, 0.5306, 0.8532], ["O", 0.8961, 0.483, 0.3575], ["Ta", 0.1468, 0.2987, 0.307], ["O", 0.0185, 0.8302, 0.1079], ["Ta", 0.3306, 0.3017, 0.0039], ["Ta", 0.3524, 0.4707, 0.7062], ["O", 0.4245, 0.0078, 0.3394], ["N", 0.3567, 0.3405, 0.8252], ["O", 0.1926, 0.2327, 0.9081], ["O", 0.869, 0.0314, 0.2009], ["N", 0.065, 0.6688, 0.8673], ["N", 0.7271, 0.8103, 0.2623], ["Ti", 0.9762, 0.0973, 0.3145], ["Ta", 0.6259, 0.6778, 0.2971], ["O", 0.3848, 0.7174, 0.9672], ["Ta", 0.7849, 0.815, 0.4744], ["Ta", 0.7384, 0.9487, 0.1603], ["Ti", 0.0873, 0.1927, 0.0347], ["O", 0.2731, 0.5862, 0.7821], ["O", 0.9569, 0.9511, 0.8397], ["Ta", 0.2312, 0.2425, 0.7224], ["N", 0.7405, 0.3144, 0.8179], ["O", 0.2728, 0.0373, 0.1866], ["Ti", 0.8161, 0.4265, 0.231], ["Ti", 0.5507, 0.4759, 0.1014], ["Ta", 0.1, 0.8599, 0.4926], ["Ti", 0.9353, 0.6106, 0.8006], ["O", 0.0392, 0.9829, 0.5978], ["N", 0.1031, 0.9803, 0.3263], ["O", 0.4382, 0.0089, 0.825], ["O", 0.1603, 0.7238, 0.4062], ["O", 0.7536, 0.2163, 0.5555], ["N", 0.4922, 0.7952, 0.2879], ["O", 0.7473, 0.9071, 0.9979], ["O", 0.601, 0.804, 0.8298], ["O", 0.6929, 0.5029, 0.6092], ["N", 0.6146, 0.0647, 0.1912], ["N", 0.042, 0.2362, 0.4183], ["O", 0.5582, 0.5328, 0.3817], ["O", 0.4696, 0.9614, 0.5775], ["Ti", 0.4711, 0.2365, 0.5609], ["Ta", 0.0116, 0.819, 0.9345], ["O", 0.9417, 0.831, 0.4485], ["Ti", 0.1394, 0.9268, 0.1613], ["N", 0.5767, 0.7387, 0.4996], ["O", 0.2497, 0.8154, 0.172], ["O", 0.3996, 0.4313, 0.0753], ["O", 0.4155, 0.174, 0.055], ["O", 0.1319, 0.7758, 0.6423], ["O", 0.6999, 0.5276, 0.2053], ["O", 0.7785, 0.8271, 0.6474], ["O", 0.2492, 0.9479, 0.5086], ["O", 0.5411, 0.2095, 0.409], ["O", 0.9305, 0.6149, 0.6269], ["O", 0.3294, 0.6167, 0.2509], ["O", 0.0721, 0.2154, 0.6691], ["O", 0.8632, 0.7482, 0.8687], ["O", 0.2268, 0.3852, 0.629], ["Ta", 0.2543, 0.593, 0.393], ["Ta", 0.93, 0.2196, 0.5524], ["O", 0.8932, 0.1356, 0.7105], ["N", 0.3369, 0.1645, 0.6168], ["O", 0.0293, 0.2198, 0.1949], ["N", 0.4497, 0.9066, 0.0604], ["Ta", 0.532, 0.8954, 0.438], ["O", 0.0918, 0.0412, 0.0407], ["Ta", 0.4545, 0.8466, 0.8818], ["Ta", 0.6381, 0.2108, 0.2774], ["Ti", 0.7441, 0.8663, 0.8166], ["Ta", 0.8797, 0.3699, 0.9102], ["N", 0.3408, 0.8273, 0.745], ["O", 0.5313, 0.6346, 0.1393], ["O", 0.7847, 0.2767, 0.2921], ["O", 0.5138, 0.5374, 0.7276], ["Ta", 0.3404, 0.9895, 0.6843], ["O", 0.2709, 0.2067, 0.3598], ["O", 0.5828, 0.324, 0.1725], ["Ti", 0.2069, 0.7352, 0.7901], ["Ti", 0.0367, 0.0512, 0.7405], ["O", 0.2034, 0.3014, 0.1229]]}, "run_times": ["r²SCAN and HSE06 on the channel's crystal in our DFT code (4 atoms): 11 s on 16 vCPUs (Intel Xeon).", "melt, quench and vibrations of the glass with PET-MAD, 6 runs (102 atoms): 1,870 to 2,064 s each on 4 vCPUs (AMD EPYC).", "r²SCAN relaxation of the glass in our DFT code, 6 runs (102 atoms): 342 to 1,065 s each on 16 vCPUs (Intel Xeon).", "levels of the glass in our DFT code, once with HSE06 and twice with dielectric-dependent PBE0, 6 runs (102 atoms): 423 to 748 s each on 16 vCPUs (Intel Xeon).", "melt and quench of the insulator on the channel with PET-MAD, 10 runs (284 atoms): 1,243 to 2,596 s each on 16 vCPUs (AMD EPYC).", "r²SCAN relaxation of the stack in our DFT code, 10 runs (374 atoms): 586 to 868 s each on 16 vCPUs (Intel Xeon)."]}